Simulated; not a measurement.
{"formula": "CuAg6Zn5", "space_group": "Immm", "property": "relaxed structure and formation energy", "method": {"name": "r²SCAN", "program": "dft", "known_error": "On alloys and other crystals with few anions or none in our tests, it missed measured formation enthalpies by 0.05 eV per atom and volumes by 1.5% on average. Its competing phases and elements may have used any of our builds. Put on one zero, their energies agreed within 0.13 meV per atom in nine of ten, but about one magnetic run in fifty ended in another state."}, "notes": ["A learned potential took the relaxation's first steps, and DFT finished it. No distortion of lower symmetry was looked for, except any that an order of spins or orbitals brings, so the crystal may be unstable against one.", "The hull is built from a list of measured and predicted phases of these elements, in the same method. Most of those were relaxed by a learned potential and then loosely by DFT, which in a few left the potential's cell as it was.", "In our tests the cohesive energies of 22 transition metals missed by 0.4 eV per atom on average, and a compound carries its elements' errors in proportion.", "The states at the Fermi level are averaged over about 0.1 eV.", "A label such as Ag1 counts that element's sites, in the structure's order.", "The formation energy is relative to fcc Cu, fcc Ag and hcp Zn.", "Our list of phases has no other structure of this formula, so none was compared."], "structure": {"cell": {"a": 4.107, "b": 7.276, "c": 12.33}, "sites": [["Cu", "2a", 0, 0, 0], ["Ag", "4h", 0, 0.25, 0.5], ["Ag", "8l", 0, 0.2496, 0.1659], ["Zn", "2d", 0.5, 0, 0.5], ["Zn", "4i", 0, 0, 0.3317], ["Zn", "4j", 0.5, 0, 0.1623]], "relaxed_in": "r²SCAN", "before_relaxation": {"source": "a calculated one from the Alexandria database", "space_group": "Immm", "cell": {"a": 4.096, "b": 7.542, "c": 12.498}, "sites": [["Cu", "2a", 0, 0, 0], ["Ag", "4h", 0, 0.2487, 0.5], ["Ag", "8l", 0, 0.2497, 0.1662], ["Zn", "2d", 0.5, 0, 0.5], ["Zn", "4i", 0, 0, 0.3314], ["Zn", "4j", 0.5, 0, 0.1602]]}}, "values": {"formation_energy_eV_per_atom": -0.007, "energy_above_hull_meV_per_atom": 51, "cohesive_energy_eV_per_atom": 2.38, "band_gap_eV": 0.0, "states_at_fermi_level_per_eV_per_atom": 0.26, "unenhanced_sommerfeld_coefficient_mJ_per_K2_per_mol_of_atoms": 0.61, "density_g_per_cm3": 9.35, "volume_Å3_per_atom": 15.35, "magnetic_order": "none", "dimensions_of_bonding": 3, "is_polar": false, "nearest_neighbours_Å": {"Ag–Zn": 2.7, "Cu–Ag": 2.73}, "neighbours": {"Cu": "8 Ag (4 at 2.73 and 4 at 2.74 Å) and 4 Zn at 2.87 Å [cuboctahedron]", "Ag1": "6 Zn (2 at 2.70, 2 at 2.74 and 2 at 2.76 Å), 2 Cu at 2.74 Å and 4 Ag at 2.90 Å [cuboctahedron]", "Ag2": "7 Zn at 2.73 to 2.79 Å, 1 Cu at 2.73 Å and 4 Ag (2 at 2.90 and 2 at 2.92 Å) [cuboctahedron]", "Zn1": "8 Ag at 2.74 Å and 4 Zn at 2.92 Å [cuboctahedron]", "Zn2": "8 Ag (2 at 2.73, 4 at 2.75 and 2 at 2.76 Å) and 4 Zn (2 at 2.92 and 2 at 2.93 Å) [cuboctahedron]", "Zn3": "8 Ag (2 at 2.70, 4 at 2.74 and 2 at 2.79 Å), 2 Cu at 2.87 Å and 2 Zn at 2.93 Å [cuboctahedron]"}, "lowest_mixture_of_other_formulas": [{"formula": "Ag2Zn", "space_group": "P-62m", "share_of_atoms": 0.675, "formation_energy_eV_per_atom": -0.038, "structure_is_from": "Alexandria"}, {"formula": "Cu5Zn8", "space_group": "I-43m", "share_of_atoms": 0.217, "formation_energy_eV_per_atom": -0.126, "structure_is_from": "the Materials Project"}, {"formula": "Ag6Zn7", "space_group": "R-3m", "share_of_atoms": 0.108, "formation_energy_eV_per_atom": -0.052, "structure_is_from": "Alexandria"}], "energy_above_that_mixture_meV_per_atom": 51}, "notes_on_the_results": {"notes": ["No lower state came from starting with parallel spins."]}, "run_times": {"relaxation_and_ground_state": ["The learned potential PET-MAD, first guess at the structure, which DFT may not use (12 atoms): 13 s on 4 vCPUs (AMD EPYC).", "r²SCAN single point, 5 runs (12 atoms): from 15 s (192 k-points, light settings) to 31 s (480 k-points) on 4 vCPUs, summing to 1.9 min.", "r²SCAN relaxation, 2 runs (12 atoms): 15 s (480 k-points, 4 steps) and 16 s (225 k-points, 7 steps) on 16 vCPUs (AMD EPYC).", "r²SCAN single point with band energies (12 atoms, 240 k-points, bands at 192 k-points): 15 s on 16 vCPUs (AMD EPYC).", "Together these used 21 vCPU-minutes."]}}